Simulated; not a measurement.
{"formula": "AgMg2InSe4", "space_group": "Cm", "property": "Seebeck coefficient against doping and temperature", "of": {"carriers": "electrons"}, "method": {"name": "Boltzmann equation at a constant relaxation time, on r²SCAN's bands with spin–orbit coupling and without rVV10", "program": "The DFT code and BoltzTraP2 26.3.1", "known_error": "In our tests on 18 doped crystals with gaps under 1 eV in r²SCAN, it missed 76 measured coefficients by 24 μV/K in the median, and nine in ten by under 100."}, "notes": ["BoltzTraP2 interpolated the bands from 296 k-points that symmetry leaves distinct, and misses further points near the edges by about 1 meV.", "Each mass is that of one parabolic band with as many electrons and the same conductivity or Seebeck coefficient. Those are of the electrons alone, and count the undoped crystal's own among them.", "The values without an axis are for grains of all orientations side by side. In so low a symmetry the axes are the conductivity's principal ones, which are found anew at each doping and temperature.", "While one sign of carrier conducts, the coefficient depends on how the relaxation time changes with energy, and not on its length. The second set of values has scattering in proportion to the density of states, which in doped crystals missed measurements by more, nearly always falling short, and sometimes had the wrong sign.", "The highest power factor is sought among the dopings of 10¹⁷ to 10²¹ per cm³ that give the coefficient the carriers' own sign, and leave the Fermi level within 0.5 eV of the gap.", "Doping only moves the Fermi level in the static crystal's bands, which is crude at 10²¹ per cm³. Phonon drag and polarons are left out, and whether the crystal can be so doped or so heated isn't calculated.", "The remaining notes are on the crystal's structure and ground state.", "r²SCAN+rVV10 puts Cu's and Ag's filled d levels too high, so such a compound's gap is typically 0.6 to 1.1 eV too narrow, and can close."], "caution": "Some of these results are doubtful; see the notes after them.", "values": {"net_doping_per_cm3": [1e+18, 1e+19, 1e+20, 1e+21], "seebeck_coefficient_microvolt_per_K": {"300 K": [-258, -99, -29, null], "600 K": [-349, -171, -58, null], "900 K": [-280, -220, -87, null]}, "seebeck_coefficient_with_scattering_by_density_of_states_microvolt_per_K": {"300 K": [-204, -58, -6, null], "600 K": [-290, -114, -14, null], "900 K": [-292, -156, -27, null]}, "seebeck_coefficient_by_axis_microvolt_per_K": {"best conducting": {"300 K": [-258, -99, -31, null], "600 K": [-348, -172, -62, null], "900 K": [-194, -221, -93, null]}, "second": {"300 K": [-259, -99, -29, null], "600 K": [-352, -172, -59, null], "900 K": [-348, -224, -87, null]}, "third": {"300 K": [-256, -97, -26, null], "600 K": [-348, -167, -51, null], "900 K": [-354, -216, -75, null]}}, "conductivity_over_relaxation_time_1e18_per_ohm_m_s": {"300 K": [0.17, 1.5, 10, null], "600 K": [0.15, 1.4, 10, null], "900 K": [0.26, 1.3, 9.8, null]}, "conductivity_over_relaxation_time_by_axis_1e18_per_ohm_m_s": {"best conducting": {"300 K": [0.2, 1.9, 13, null], "600 K": [0.19, 1.7, 13, null], "900 K": [0.35, 1.6, 13, null]}, "second": {"300 K": [0.17, 1.6, 11, null], "600 K": [0.15, 1.4, 10, null], "900 K": [0.25, 1.3, 10, null]}, "third": {"300 K": [0.13, 1.2, 7.3, null], "600 K": [0.12, 1.1, 7.1, null], "900 K": [0.18, 0.97, 6.7, null]}}, "undoped_seebeck_coefficient_microvolt_per_K": {"600 K": -328, "900 K": -226}, "undoped_seebeck_coefficient_with_scattering_by_density_of_states_microvolt_per_K": {"600 K": -489, "900 K": -323}, "undoped_seebeck_coefficient_by_axis_microvolt_per_K": {"best conducting": {"600 K": -126, "900 K": -77}, "second": {"600 K": -499, "900 K": -362}, "third": {"600 K": -550, "900 K": -385}}, "undoped_conductivity_over_relaxation_time_1e18_per_ohm_m_s": {"600 K": 0.016, "900 K": 0.19}, "undoped_conductivity_over_relaxation_time_by_axis_1e18_per_ohm_m_s": {"best conducting": {"600 K": 0.024, "900 K": 0.29}, "second": {"600 K": 0.015, "900 K": 0.17}, "third": {"600 K": 0.011, "900 K": 0.12}}, "undoped_carriers_of_each_sign_per_cm3": {"600 K": 9e+16, "900 K": 1.2e+18}, "fermi_level_above_the_conduction_band_bottom_eV": {"300 K": [-0.01, 0.09, 0.37, null], "600 K": [-0.08, 0.07, 0.36, null], "900 K": [-0.13, 0.02, 0.34, null]}, "conductivity_mass_in_electron_masses": {"300 K": [0.17, 0.18, 0.27, null], "600 K": [0.19, 0.2, 0.28, null], "900 K": [0.21, 0.22, 0.29, null]}, "seebeck_mass_in_electron_masses": {"300 K": [0.16, 0.16, 0.21, null], "600 K": [0.17, 0.17, 0.21, null], "900 K": [0.18, 0.18, 0.22, null]}, "highest_power_factor_over_relaxation_time_1e10_W_per_m_K2_s": {"300 K": 1.5, "600 K": 4.3, "900 K": 7.8}, "doping_at_that_power_factor_per_cm3": {"300 K": 5e+18, "600 K": 2e+19, "900 K": 4e+19}, "seebeck_coefficient_at_that_power_factor_microvolt_per_K": {"300 K": -134, "600 K": -133, "900 K": -129}, "gap_of_these_bands_eV": 0.62}, "structure": {"cell": {"a": 15.444, "b": 4.238, "c": 7.34, "beta": 117.11}, "sites": [["Ag", "2a", 0, 0, 0], ["Mg", "2a", 0.2277, 0, 0.5757], ["Mg", "2a", 0.7388, 0, 0.0929], ["In", "2a", 0.4761, 0, 0.52], ["Se", "2a", 0.1876, 0, 0.2022], ["Se", "2a", 0.413, 0, 0.7843], ["Se", "2a", 0.6687, 0, 0.6945], ["Se", "2a", 0.9296, 0, 0.2799]], "relaxed_in": "r²SCAN+rVV10", "starting_structure": "a calculated one, made by putting other elements into a structure from the Materials Project or the Crystallography Open Database and relaxing it with the learned potential PET-OMat"}, "ground_state": {"method": "r²SCAN+rVV10", "program": "dft", "energy_above_hull_meV_per_atom": 36, "magnetic_order": "none"}, "notes_on_the_results": {"notes": ["The undoped crystal's own electrons and holes change the coefficient by 10 μV/K or more up to 10¹⁸ per cm³ at 900 K, and the second set's often at heavier doping and lower temperature too. Those values hang on the gap, and on giving electrons and holes the same relaxation time. r²SCAN usually makes a gap too narrow. HSE06 gives these bands a gap of 1.15 eV.", "The bands have a gap of 0.62 eV, against a gap of 0.62 eV without spin–orbit coupling.", "Within 0.3 eV of their bottom, the conduction bands have minima at Γ (one valley).", "The undoped values hang on the gap, and the coefficient above all on the assumption that electrons and holes have the same relaxation time. At 600 K they hold only for a perfect crystal, since a real one's defects can outnumber so few carriers. At 300 K the gap is too wide for the sums to give them.", "A null Seebeck coefficient at one doping is where the Fermi level would lie over 0.5 eV beyond the gap, which wasn't calculated."]}, "run_times": {"this_property": ["r²SCAN single point, 2 runs (8 atoms): 10 s (48 k-points) and 22 s (200 k-points) on 4 vCPUs (AMD EPYC).", "r²SCAN single point with band energies (8 atoms, 120 k-points, bands at 146 k-points): 12 s on 16 vCPUs (AMD EPYC).", "r²SCAN single point with band energies (8 atoms, 120 k-points, bands at 21 k-points): 20 s on 4 vCPUs (AMD EPYC).", "r²SCAN+SOC single point with band energies, 4 runs (8 atoms, 96 k-points): from 18 s (bands at 5 k-points) to 61 s (bands at 152 k-points) on 16 vCPUs (AMD EPYC), summing to 2.5 min.", "BoltzTraP2, band interpolation and Boltzmann transport (8 atoms, 8 bands, 296 irreducible k-points): 19 s on 4 vCPUs (AMD EPYC).", "BoltzTraP2, band interpolation and search for valleys (8 atoms, 8 bands, 296 irreducible k-points): 18 s on 4 vCPUs (AMD EPYC).", "Together these used 49 vCPU-minutes."]}}